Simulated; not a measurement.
{"formula": "La3PoI7", "space_group": "P3m1", "property": "Bader charges", "method": {"name": "r²SCAN+rVV10, with Bader's analysis of the density", "program": "our DFT code", "known_error": "In our tests on over 100 crystals, our DFT code's and VASP's mean charges of an element differed by 0.01 e in the median, and by about 0.3 e at most, in perchlorates, where our DFT code's match a calculation with all the electrons."}, "notes": ["A Bader charge is not an oxidation state: in a salt it's usually smaller, and in an alloy it also counts how the atoms share the space.", "Our own script averages the atoms' charges, and gives any maximum of the density on a bond between two like atoms of a non-metal or metalloid to those atoms.", "The values leave out spin–orbit coupling.", "The remaining notes are on the crystal's structure and ground state.", "Nearly all the compounds of Po from which the hull is built are copies of like elements' compounds, so a missing competing phase is likelier than usual.", "Without spin–orbit coupling, the gap in r²SCAN+rVV10 of a compound of Pb, Bi or Po can be far wider than the real one, as it is in PbTe and Bi₂Te₃.", "With spin–orbit coupling a gap in r²SCAN+rVV10 is usually too narrow, so it needn't be nearer the real one than the gap without."], "structure": {"cell": {"a": 9.187, "c": 6.974}, "sites": [["La", "3d", 0.1626, 0.8374, 0], ["Po", "1a", 0, 0, 0.2672], ["I", "1b", "1/3", "2/3", 0.7285], ["I", "3d", 0.4976, 0.5024, 0.2483], ["I", "3d", 0.8333, 0.1667, 0.7409]], "relaxed_in": "r²SCAN+rVV10", "starting_structure": "a guess, made by putting other elements into another crystal's structure, with its cell estimated from like compounds, by learned potentials and a fit to DFT's volumes"}, "values": {"mean_charges_e": {"La": 1.82, "Po": -0.98, "I": -0.64}, "mean_basin_volumes_Å3": {"La": 23.5, "Po": 54.8, "I": 53.9}}, "ground_state": {"method": "r²SCAN+rVV10", "program": "our DFT code", "energy_above_hull_meV_per_atom": 91, "magnetic_order": "none"}, "run_times": {"this_property": ["Our DFT code, r²SCAN+rVV10 single point with Bader charges (11 atoms, 96 k-points): 2.0 min on 4 vCPUs (Intel Xeon)."]}}